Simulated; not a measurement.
{"formula": "La2MgTe4", "space_group": "I-42d", "property": "electric field gradients and quadrupole couplings", "method": {"name": "r²SCAN+rVV10", "program": "dft", "known_error": "In our tests on 74 crystals, 83 quadrupole couplings of various elements lay typically 10% from the measured ones, and within 25% four times in five, though small ones can be far off."}, "notes": ["The gradients are for atoms at rest. Vzz is the tensor's principal value of largest size. A coupling is the size of eQVzz/h, for the isotope's tabulated quadrupole moment Q (Stone, IAEA, INDC(NDS)-0833, 2021).", "Spin–orbit coupling is left out, which can move the gradients at and beside Te. In our tests it moved some heavy elements' by next to nothing, and Bi's in Bi₂Se₃ by over half.", "The remaining notes are on the crystal's structure and ground state.", "The gap in r²SCAN+rVV10 is typically 20 to 30% too narrow, by our tests.", "With spin–orbit coupling a gap in r²SCAN+rVV10 is usually too narrow, so it needn't be nearer the real one than the gap without."], "values": {"sites": {"Mg": {"Vzz_1e21_V_per_m2": 1.92, "asymmetry": 0.0, "isotope": "25Mg", "quadrupole_coupling_size_MHz": 9.22, "highest_NQR_line_MHz": 2.77}, "La": {"Vzz_1e21_V_per_m2": 8.18, "asymmetry": 0.58, "Vzz_axis": "at right angles to c", "isotope": "139La", "quadrupole_coupling_size_MHz": 40.8, "highest_NQR_line_MHz": 8.43}, "Te": {"Vzz_1e21_V_per_m2": -11.9, "asymmetry": 0.75}}}, "structure": {"cell": {"a": 9.357, "c": 10.041}, "sites": [["Mg", "4a", 0, 0, 0], ["La", "8d", 0.379, 0.25, 0.125], ["Te", "16e", 0.0692, 0.1986, 0.3058]], "relaxed_in": "r²SCAN+rVV10", "starting_structure": "a guess, made by putting other elements into a known structure and scaling its cell"}, "ground_state": {"method": "r²SCAN+rVV10", "program": "dft", "energy_above_hull_meV_per_atom": 87, "magnetic_order": "none"}, "run_times": {"this_property": ["r²SCAN+rVV10 single point with electric field gradients (14 atoms, 5×5×5 k-mesh): 35 s on 4 vCPUs (AMD EPYC)."]}}